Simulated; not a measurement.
{"stack_from_the_bottom_up": "TiN(001) | Al3Sc(111)", "subject": "The electrical resistance and the adhesion of a clean, sharp join of two conductors, as at the floor of a via in a chip's wiring.", "series": ["Sharp joins of Al3Sc and TiN (what changes is their faces or their orientation, and with those the strains of the match)", "Sharp joins with TiN(001) (what changes is the other conductor, and with it the match of the lattices)", "Sharp joins with Al3Sc(111) (what changes is the other conductor, and with it the match of the lattices)"], "method": {"structure": "Plane-wave PAW r²SCAN in our DFT code, at 0 K, with a smooth cutoff centred on 510 eV and no spin–orbit coupling. The slab has 160 atoms and 88 Å², with vacuum beyond it and a dipole correction. Its crystals share one plane lattice, at which each bulk was relaxed along the normal. Each lead's outer planes keep that bulk's spacing, and the upper ones move as one block. The rest was relaxed with 10 k-points in the plane and 0.2 eV of Gaussian smearing, without spin.", "search": "The learned potentials PET-MAD-XS and PET-MAD proposed forms, in 360 relaxations and short anneals. Those varied each crystal's translation and twin, and the number of each lead's atoms at its face (by whole formula units), which come from or go to its bulk. 2 of 2 independent searches ended within 0.01 J/m² of PET-MAD's lowest. r²SCAN relaxed 6 forms, and the lowest that kept both leads' crystals whole is given. The faces, their terminations and orientation, and the repeat were chosen, and not searched. The interfaces were kept sharp, so mixing and reaction weren't tried.", "resistance": "Landauer transmission at zero bias between two semi-infinite perfect crystals, from plane-wave PAW DFT in our DFT code, in r²SCAN, PBEsol and LAK (the meta-GGA of Lebeda, Aschebrock and Kümmel), all on one structure. The junction's potential comes from a slab of 308 atoms, with about 15 Å or more of each crystal, k-points that span 38 Å or more, a Gaussian smearing of 0.1 eV and no search for lower electronic states. Each crystal's potential comes from a bulk run of its own. The plane waves fade out smoothly around 510 eV in r²SCAN, 480 eV in PBEsol and 570 eV in LAK. The conductance per area, G, is averaged over the electrons' energies at 300 K, with the atoms at rest, and is summed over 66 inequivalent k-points in r²SCAN, on a fixed mesh of 16×8. With G₁ and G₂ the perfect crystals' ballistic conductances, the specific resistance is 1/G − (1/G₁ + 1/G₂)/2, a formula that takes the arriving electrons' directions to be randomised. 1 fΩ m² is 10⁻¹⁵ Ω m².", "adhesion": "The work of adhesion parts two materials. A bare lead is left with a perfect, pure face, for which any atoms come from or go to its bulk. Each half keeps the stack's plane lattice, and was shaken and relaxed by r²SCAN, with no search for reconstructions. The energies are single points with 20 k-points and 0.15 eV of smearing, extrapolated to none, each with a search for lower electronic states, which tries other magnetic orders in r²SCAN only. PBEsol and RPBE use r²SCAN's structures, scaled evenly to their own mean volume of the two leads."}, "checks_and_errors": {"resistance": "This method missed its lab check. On sharp joins of 27 pairs of elemental metals, the main method differed from the resistances measured in cold, mostly sputtered multilayers by a factor of 1.8 on average, with 16 too high, and several off by over threefold. A magnet counted by a quarter of the sum of its two spins' resistances. Without the 4 pairs that mix most in those samples the mean factor was 1.6. Where two pairs' measurements differ by over 75%, it ordered them rightly 83% of the time. Through a layer of h-BN it was many orders of magnitude under the one measurement, whose transferred sheet may not have been in clean contact. We found no usable measurement for a conducting liner, a residue or a compound's join. As a second code, SIESTA with TBtrans repeated 88 of our smaller junctions in PBEsol, on the same structures and by the same formula. Of those, 53 had a liner or residue, and 81 were drawn at random. It gave no result on 2 more. It hadn't finished 2 more. Our DFT code's whole resistance differed from SIESTA's by a median 1.9%, and by at most 17%.", "adhesion": "Works of adhesion missed our lab check, on 12 similar pairs, nearly all with Cu. Clean cells at 0 K differed from the measurements, most of which were made hot, by 99% of their size on average (10 too high).", "our_tests_of_these_stacks": "In 12 stacks, longer leads with refined k-points moved the resistance by under 4%, but by 9% through graphene. In eight, denser k-points moved the work by under 1%. Relaxing 4 Å more of each lead moved the work by up to 3%, and the resistance by up to 4% in six joins and by 5, 9 and 21% through three crystalline films. In 12 joins drawn at random, a search of twice the effort from another seed found a form over 0.01 J/m² lower once, by 0.02 J/m². Another orientation can change both values far more. ", "limits": "A real join is often rough, mixed or contaminated. A small repeat has no widely spaced misfit dislocations, and fixes the crystals' orientation and strain."}, "layers_in_r²SCAN": {"lower TiN": {"crystal": "rock salt", "surface_cells": 10, "principal_strains_in_the_plane_percent": [0.2, -1.7], "strain_along_the_normal_percent": 0.3}, "upper Al3Sc": {"crystal": "L12", "surface_cells": 3, "principal_strains_in_the_plane_percent": [1.8, -0.2], "strain_along_the_normal_percent": -0.3, "least_angle_between_its_closest_rows_of_metal_atoms_and_those_of_the_crystal_below_deg": 0}, "atoms_added_to_the_lower_and_the_upper_lead's_perfect_face": [0, 0]}, "resistance": {"by_method": {"r²SCAN": {"specific_resistance_fOhm_m2": 2.8, "conductance_per_fOhm_m2": 0.2399, "perfect_crystal's_ballistic_conductance_per_fOhm_m2": {"lower TiN": 1.13, "upper Al3Sc": 0.539}, "percent_of_channels_reflected": {"lower TiN": 78.7, "upper Al3Sc": 55.5}, "percent_that_must_reflect_for_want_of_a_channel_at_the_same_wavevector_of_this_cell": {"lower TiN": 52.0, "upper Al3Sc": 0.0}, "change_in_the_resistance_on_every_other_k_point_percent": 5.0}, "PBEsol": {"specific_resistance_fOhm_m2": 2.74, "conductance_per_fOhm_m2": 0.2437, "perfect_crystal's_ballistic_conductance_per_fOhm_m2": {"lower TiN": 1.12, "upper Al3Sc": 0.543}, "percent_of_channels_reflected": {"lower TiN": 78.2, "upper Al3Sc": 55.1}, "percent_that_must_reflect_for_want_of_a_channel_at_the_same_wavevector_of_this_cell": {"lower TiN": 51.0, "upper Al3Sc": 0.0}, "change_in_the_resistance_on_every_other_k_point_percent": 4.6}, "LAK": {"specific_resistance_fOhm_m2": 2.88, "conductance_per_fOhm_m2": 0.2354, "perfect_crystal's_ballistic_conductance_per_fOhm_m2": {"lower TiN": 1.13, "upper Al3Sc": 0.54}, "percent_of_channels_reflected": {"lower TiN": 79.2, "upper Al3Sc": 56.4}, "percent_that_must_reflect_for_want_of_a_channel_at_the_same_wavevector_of_this_cell": {"lower TiN": 52.0, "upper Al3Sc": 0.0}, "change_in_the_resistance_on_every_other_k_point_percent": 4.8}}, "range_across_methods_as_percent_of_their_mean": 5.2, "what_it_adds_to_a_via_of_10_by_10_nm_in_r²SCAN_ohm": 28.0, "specific_resistance_if_the_join_scattered_every_electron_at_random_from_r²SCAN's_leads_fOhm_m2": 1.37}, "adhesion": {"lower TiN | upper Al3Sc": {"work_of_adhesion_J_m2": {"r²SCAN": 1.27, "PBEsol": 1.43, "RPBE": 0.86}, "work_functions_of_the_parted_faces_in_r²SCAN_eV": {"lower half": 2.74, "upper half": 4.31}}}, "with_copper_for_comparison": {"TiN(001) | Cu(111)": {"specific_resistance_fOhm_m2": {"r²SCAN": 1.51, "PBEsol": 1.48, "LAK": 1.51}, "work_of_adhesion_J_m2": {"r²SCAN": 1.32, "PBEsol": 1.43, "RPBE": 0.7}}, "Cu(111) | Al3Sc(111)": {"specific_resistance_fOhm_m2": {"r²SCAN": 1.59, "PBEsol": 1.6, "LAK": 1.6}, "work_of_adhesion_J_m2": {"r²SCAN": 2.57, "PBEsol": 2.73, "RPBE": 1.98}}}, "bonds_and_charges_in_r²SCAN": {"lower TiN | upper Al3Sc": {"spacing_of_the_two_first_layers_A": 2.55, "their_ranges_of_heights_A": [0.21, 0.75], "pairs_of_the_two_materials": {"N-Al": {"shortest_A": 2.06, "within_2.3_A": {"per_nm2": 2.3, "mean_A": 2.09}}, "N-Sc": {"shortest_A": 2.33, "within_2.59_A": {"per_nm2": 2.3, "mean_A": 2.37}}, "Ti-Al": {"shortest_A": 2.83, "within_3.19_A": {"per_nm2": 18.1, "mean_A": 2.96}}, "Ti-Sc": {"shortest_A": 3.04, "within_3.48_A": {"per_nm2": 9.1, "mean_A": 3.16}}}, "atoms_at_the_interface": {"lower TiN": {"N": {"atoms": 10, "mean_bader_charge_e": -1.83}, "Ti": {"atoms": 10, "mean_bader_charge_e": 1.73}}, "upper Al3Sc": {"Sc": {"atoms": 3, "mean_bader_charge_e": 1.36}, "Al": {"atoms": 9, "mean_bader_charge_e": -0.37}}}}, "the leads' deeper relaxed planes": {"lower TiN": {"N": {"atoms": 20, "mean_bader_charge_e": -1.82}, "Ti": {"atoms": 20, "mean_bader_charge_e": 1.82}}, "upper Al3Sc": {"Sc": {"atoms": 6, "mean_bader_charge_e": 1.29}, "Al": {"atoms": 18, "mean_bader_charge_e": -0.43}}}, "net_bader_charge_e_per_nm2": {"lower TiN": -1.1, "upper Al3Sc": 1.1}}, "structure": {"about": "The relaxed slab. Its first 40 atoms and its next 24 are perfect crystal, which the lower and the upper lead continue.", "cell_A": [[5.8823, 0.0, 0.0], [-2.9411, 14.9891, 0.0], [0.0, 0.0, 34.0]], "atoms_A": [["N", -1.471, 10.492, 8.623], ["N", -1.471, 13.49, 8.623], ["N", 1.471, 1.499, 8.623], ["N", 1.471, 4.497, 8.623], ["N", 1.471, 7.495, 8.623], ["N", 1.471, 10.492, 8.623], ["N", 1.471, 13.49, 8.623], ["N", 4.412, 1.499, 8.623], ["N", 4.412, 4.497, 8.623], ["N", -1.471, 7.495, 8.623], ["Ti", 2.941, 8.993, 8.623], ["Ti", 2.941, 11.991, 8.623], ["Ti", 0.0, 0.0, 8.623], ["Ti", 0.0, 2.998, 8.623], ["Ti", 0.0, 5.996, 8.623], ["Ti", 0.0, 8.993, 8.623], ["Ti", 0.0, 11.991, 8.623], ["Ti", 2.941, 0.0, 8.623], ["Ti", 2.941, 2.998, 8.623], ["Ti", 2.941, 5.996, 8.623], ["N", 2.941, 8.993, 6.5], ["N", 2.941, 11.991, 6.5], ["N", 0.0, 0.0, 6.5], ["N", 0.0, 2.998, 6.5], ["N", 0.0, 5.996, 6.5], ["N", 0.0, 8.993, 6.5], ["N", 0.0, 11.991, 6.5], ["N", 2.941, 0.0, 6.5], ["N", 2.941, 2.998, 6.5], ["N", 2.941, 5.996, 6.5], ["Ti", 1.471, 7.495, 6.5], ["Ti", 1.471, 10.492, 6.5], ["Ti", 1.471, 13.49, 6.5], ["Ti", 4.412, 1.499, 6.5], ["Ti", 4.412, 4.497, 6.5], ["Ti", -1.471, 7.495, 6.5], ["Ti", -1.471, 10.492, 6.5], ["Ti", -1.471, 13.49, 6.5], ["Ti", 1.471, 1.499, 6.5], ["Ti", 1.471, 4.497, 6.5], ["Sc", 2.937, 7.277, 24.695], ["Sc", -0.004, 12.273, 24.695], ["Sc", -0.004, 2.28, 24.695], ["Al", 1.467, 9.775, 24.695], ["Al", -1.474, 14.771, 24.695], ["Al", 4.408, 4.779, 24.695], ["Al", -1.474, 9.775, 24.695], ["Al", 1.467, 14.771, 24.695], ["Al", 1.467, 4.779, 24.695], ["Al", -0.004, 7.277, 24.695], ["Al", 2.937, 12.273, 24.695], ["Al", 2.937, 2.28, 24.695], ["Sc", -0.004, 8.943, 27.047], ["Sc", 2.937, 13.94, 27.047], ["Sc", 2.937, 3.947, 27.047], ["Al", -1.474, 11.442, 27.047], ["Al", 4.408, 1.449, 27.047], ["Al", 1.467, 6.445, 27.047], ["Al", 1.467, 11.442, 27.047], ["Al", 1.467, 1.449, 27.047], ["Al", 4.408, 6.445, 27.047], ["Al", 2.937, 8.943, 27.047], ["Al", -0.004, 13.94, 27.047], ["Al", -0.004, 3.947, 27.047], ["N", 2.941, 14.957, 14.932], ["N", 0.0, 2.942, 15.115], ["N", 0.0, 5.992, 14.949], ["N", 0.0, 9.011, 14.933], ["N", 0.0, 12.01, 15.091], ["N", 2.941, -0.006, 14.902], ["N", 2.941, 2.984, 15.101], ["N", 2.941, 6.066, 15.106], ["N", 2.941, 9.002, 14.959], ["N", 2.941, 12.003, 15.052], ["Ti", 1.461, 13.525, 14.922], ["Ti", 4.412, 1.426, 14.937], ["Ti", 4.423, 4.516, 15.045], ["Ti", -1.436, 7.532, 14.941], ["Ti", -1.464, 10.48, 14.959], ["Ti", -1.461, 13.524, 14.922], ["Ti", 1.47, 1.426, 14.937], ["Ti", 1.461, 4.519, 15.044], ["Ti", 1.435, 7.533, 14.942], ["Ti", 1.465, 10.48, 14.958], ["N", 1.469, 13.485, 12.852], ["N", 4.414, 1.506, 12.866], ["N", 4.41, 4.496, 12.922], ["N", -1.474, 7.492, 12.873], ["N", -1.469, 10.497, 12.87], ["N", -1.469, 13.485, 12.852], ["N", 1.469, 1.506, 12.866], ["N", 1.473, 4.496, 12.923], ["N", 1.474, 7.492, 12.873], ["N", 1.469, 10.497, 12.87], ["Ti", 0.0, 11.988, 12.903], ["Ti", 2.941, 0.002, 12.845], ["Ti", 2.941, 3.007, 12.942], ["Ti", 2.941, 5.987, 12.933], ["Ti", 2.941, 9.005, 12.875], ["Ti", 2.941, 11.986, 12.901], ["Ti", 0.0, -0.002, 12.854], ["Ti", 0.0, 3.004, 12.943], ["Ti", 0.0, 5.98, 12.89], ["Ti", 0.0, 9.008, 12.856], ["N", 0.0, 11.991, 10.752], ["N", 2.941, 0.004, 10.728], ["N", 2.941, 3.002, 10.769], ["N", 2.941, 5.992, 10.765], ["N", 2.941, 8.991, 10.738], ["N", 2.941, 11.991, 10.752], ["N", 0.0, 0.003, 10.732], ["N", 0.0, 3.003, 10.77], ["N", 0.0, 5.992, 10.75], ["N", 0.0, 8.991, 10.734], ["Ti", -1.47, 10.493, 10.75], ["Ti", -1.47, 13.487, 10.742], ["Ti", 1.47, 1.511, 10.753], ["Ti", 1.472, 4.495, 10.766], ["Ti", 1.472, 7.489, 10.754], ["Ti", 1.47, 10.493, 10.75], ["Ti", 1.47, 13.487, 10.742], ["Ti", 4.412, 1.511, 10.753], ["Ti", 4.41, 4.495, 10.764], ["Ti", -1.472, 7.488, 10.754], ["Sc", 0.0, 2.447, 17.463], ["Sc", 2.941, 7.121, 17.545], ["Sc", 0.0, 12.198, 17.416], ["Al", 4.508, 4.824, 17.853], ["Al", 1.481, 9.674, 17.697], ["Al", -1.423, 14.862, 17.535], ["Al", 1.374, 4.825, 17.853], ["Al", -1.482, 9.676, 17.697], ["Al", 1.422, 14.864, 17.536], ["Al", 2.943, 2.553, 17.172], ["Al", 0.001, 7.267, 17.607], ["Al", 2.942, 12.127, 17.108], ["Sc", 2.941, 3.899, 20.026], ["Sc", 0.0, 8.96, 20.061], ["Sc", 2.94, 13.923, 19.892], ["Al", 1.467, 6.454, 20.007], ["Al", -1.477, 11.44, 19.902], ["Al", 4.412, 1.427, 19.916], ["Al", 4.413, 6.454, 20.006], ["Al", 1.475, 11.44, 19.901], ["Al", 1.468, 1.428, 19.917], ["Al", 0.0, 3.897, 20.024], ["Al", 2.94, 8.921, 19.946], ["Al", -0.001, 13.938, 19.848], ["Sc", -0.002, 5.608, 22.335], ["Sc", 2.939, 10.611, 22.296], ["Sc", 2.939, 0.598, 22.287], ["Al", -1.475, 8.114, 22.361], ["Al", 1.47, 13.109, 22.302], ["Al", 1.464, 3.094, 22.347], ["Al", 1.472, 8.114, 22.362], ["Al", -1.473, 13.109, 22.301], ["Al", 4.414, 3.094, 22.347], ["Al", 2.939, 5.608, 22.348], ["Al", -0.002, 10.641, 22.326], ["Al", -0.002, 0.609, 22.289]]}, "run_times": ["r²SCAN relaxation of a bulk crystal, in our DFT code (2 atoms): 6 s on 8 vCPUs (AMD EPYC).", "r²SCAN relaxation of a bulk crystal, in our DFT code (4 atoms): 11 s on 16 vCPUs (AMD EPYC).", "r²SCAN relaxation of the bulk crystals on their common plane lattice, in our DFT code (4 atoms): 99 s on 16 vCPUs (Intel Xeon).", "search for the stack's forms with the learned potentials PET-MAD-XS and PET-MAD, 2 runs (160 atoms): 685 to 767 s each on 16 vCPUs (AMD EPYC).", "r²SCAN relaxation of the stack, in our DFT code, 6 runs (156 to 160 atoms): 153 to 2,649 s each on 32 vCPUs (AMD EPYC, AMD EPYC 9755, Intel Xeon).", "r²SCAN single point of a strained bulk crystal, in our DFT code (4 atoms): 70 s on 16 vCPUs (AMD EPYC).", "r²SCAN single point, in our DFT code (160 atoms): 2,737 s on 32 vCPUs (AMD EPYC 9755).", "r²SCAN relaxation of one of the parted halves, in our DFT code, 2 runs (60 to 100 atoms): 49 to 199 s each on 16 vCPUs (AMD EPYC).", "r²SCAN single point, in our DFT code, 2 runs (60 to 100 atoms): 525 to 1,406 s each on 16 vCPUs (AMD EPYC).", "PBEsol relaxation of a bulk crystal, in our DFT code, 2 runs (2 to 4 atoms): 9 to 15 s each on 16 vCPUs (AMD EPYC).", "PBEsol single point, in our DFT code, 2 runs (60 to 100 atoms): 234 to 694 s each on 16 vCPUs (AMD EPYC).", "RPBE relaxation of a bulk crystal, in our DFT code, 2 runs (2 to 4 atoms): 12 to 18 s each on 16 vCPUs (AMD EPYC).", "RPBE single point, in our DFT code, 2 runs (60 to 100 atoms): 208 to 1,092 s each on 16 vCPUs (AMD EPYC, Intel Xeon).", "PBEsol single point, in our DFT code (160 atoms): 39 s on one H100.", "RPBE single point, in our DFT code (160 atoms): 42 s on one H100.", "r²SCAN transmission in our DFT code (308 atoms): 131 s on one H100.", "PBEsol transmission in our DFT code (308 atoms): 127 s on one H100.", "LAK transmission in our DFT code (308 atoms): 168 s on one H100."]}